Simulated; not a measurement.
{"formula": "YZrAs", "space_group": "I4/mmm", "property": "surface energy and work function", "of": {"face": "(1 0 3)", "terminations": ["Zr, with As at 0.35 Å beneath it as cut", "As, with Y at 1.16 Å beneath it as cut"]}, "method": {"name": "r²SCAN on a slab", "program": "dft", "known_error": "In our r²SCAN tests on four faces of Fe and Ni, work functions were 0.25 to 1.0 eV too low, and Fe's mean surface energy matched measurement; other magnets' are untested."}, "notes": ["The slab was started in the crystal's magnetic order, and no other was tried at the face.", "The surface stress is rough: in our test on one face of a metal, it went from 0.8 to 1.9 N/m with the mesh and the thickness.", "The slab's two sides differ, so its energy and stress are their means, and any pair of numbers is in the order of the terminations.", "The slab is bare and stoichiometric. A learned potential (PET-OMat) chose its cut and starting positions, from which r²SCAN relaxed it, with its middle held. A reconstruction may have been missed, and no other thickness was tried."], "caution": "Some of these results are doubtful; see the notes after them.", "values": {"mean_surface_energy_J_per_m2": 1.46, "work_function_eV": [3.41, 3.9], "mean_tensile_surface_stress_averaged_over_directions_N_per_m": 1.5, "outer_atoms_move_out_from_slab_middle_A": [{"Zr": -0.07}, {"As": -0.18}]}, "structure": {"cell": {"a": 4.081, "c": 15.982}, "sites": [["Y", "4e", 0, 0, 0.1782], ["Zr", "4c", 0, 0.5, 0], ["As", "4e", 0, 0, 0.3689]], "relaxed_in": "r²SCAN", "starting_structure": "a calculated one, made by putting other elements into a structure from the Materials Project or the Crystallography Open Database and relaxing it with the learned potential PET-OMat", "slab": {"atoms": 24, "thickness_A": 13.0, "surface_cell": {"a": 4.08, "b": 10.27, "gamma": 101.5}}}, "ground_state": {"method": "r²SCAN", "program": "dft", "energy_above_hull_meV_per_atom": 76, "magnetic_order": "ferromagnetic", "kind_of_order_is_decided_in_this_method": false}, "notes_on_the_results": {"notes": ["The final run, on a finer mesh than the relaxation's, leaves forces of up to 0.11 eV/Å, so the moves are rough.", "The cut breaks 14.6 Y–As (2.98 to 3.05 Å), 9.7 Y–Zr (3.50 Å), 4.9 Y–Y (3.69 Å), 4.9 Zr–As (2.92 Å) and 4.9 Zr–Zr (2.89 Å) bonds per nm², for the two new faces together.", "Another cut of this face gives 1.45 J/m².", "The remaining notes are on the crystal's structure and ground state.", "The magnetic order is undecided, since the lowest states are too close to rank with confidence. DFT often gives a metal weak moments that the real one lacks, so this one's may not be real."]}, "run_times": {"this_property": ["The learned potential PET-OMat, first guess at the structure, which DFT may not use (6 atoms): 7 s on 4 vCPUs (AMD EPYC).", "The learned potential PET-OMat, screening and relaxations of candidate slabs, 3 runs (at most 96 atoms): from 25 s (1 face) to 1.7 min (12 faces) on 16 vCPUs (Intel Xeon), summing to 3.1 min.", "r²SCAN relaxation in a fixed cell, 6 runs (spin-polarised, cell with vacuum): from 23 s (12 atoms, 81 k-points, 5 steps) to 19 min (24 atoms, 36 k-points, 8 steps) on 16 vCPUs, summing to 36 min.", "r²SCAN single point, 11 runs (spin-polarised): from 24 s (12 atoms, 196 k-points, cell with vacuum) to 17 min (36 atoms, 56 k-points, cell with vacuum) on 16 vCPUs, summing to 38 min.", "r²SCAN single point (6 atoms, 1,764 k-points): 71 s on 4 vCPUs (Intel Xeon).", "Together these used 21 vCPU-hours.", "These runs were for 5 cuts of its faces together."]}}